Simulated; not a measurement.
{"formula": "GaRhO3", "space_group": "R-3", "property": "surface energy and band edges", "of": {"face": "(0 1 -1 2)", "termination": "2 O, with Ga at 0.32 Å beneath it as cut"}, "method": {"name": "r²SCAN on a slab, with HSE06 for the band edges that are marked so", "program": "dft", "known_error": "In our tests on ten faces, ionisation energies were on average 0.4 eV off in HSE06 and 0.8 in r²SCAN, and up to 1.1 and 1.7 too low (MgO), and seven faces' affinities 0.3 and 0.4 eV off on average, and up to 0.9 and 1.2; the surface energy is untested."}, "notes": ["The band edges are the crystal's own, and leave out the face's states in the gap.", "The cut breaks 7.3 Ga–O (1.92 Å) and 7.3 Rh–O (2.06 Å) bonds per nm², for the two new faces together.", "The slab is bare and stoichiometric. A learned potential (PET-OMat) chose its cut and starting positions, from which r²SCAN relaxed it, with its middle held. A reconstruction may have been missed.", "The remaining notes are on the crystal's structure and ground state.", "In our tests on compounds of Rh, Ir, Pd, Pt or Au with oxygen or a halogen, the gap in r²SCAN was typically 30 to 50% narrower than HSE06's, which may itself be too wide."], "values": {"surface_energy_J_per_m2": 1.54, "ionisation_energy_eV": 5.46, "electron_affinity_eV": 3.69, "ionisation_energy_hse06_eV": 6.38, "electron_affinity_hse06_eV": 3.02, "gap_at_face_eV": 1.06, "filled_surface_states_above_valence_top_eV": 0.19, "empty_surface_states_below_conduction_bottom_eV": 0.53, "tensile_surface_stress_averaged_over_directions_N_per_m": 0.7, "outer_atoms_move_out_from_slab_middle_A": {"O": -0.04}}, "structure": {"cell": {"a": 5.081, "c": 13.67}, "sites": [["Ga", "6c", 0, 0, 0.1418], ["Rh", "6c", 0, 0, 0.345], ["O", "18f", 0.0027, 0.3031, 0.7531]], "relaxed_in": "r²SCAN", "starting_structure": "a calculated one from the Alexandria database", "slab": {"atoms": 50, "thickness_A": 18.5, "surface_cell": {"a": 5.08, "b": 5.42, "gamma": 90.0}}}, "ground_state": {"method": "r²SCAN", "program": "dft", "energy_above_hull_meV_per_atom": 70, "magnetic_order": "none"}, "notes_on_the_results": {"notes": ["The remaining notes are on the crystal's structure and ground state.", "The crystal lies 70 meV per atom above another structure of this formula, one from our own calculations in space group P6_3/mmc."]}, "run_times": {"this_property": ["The learned potential PET-OMat, first guess at the structure, which DFT may not use (10 atoms): 8 s on 4 vCPUs (Intel Xeon).", "The learned potential PET-OMat, screening and relaxations of candidate slabs, 3 runs (at most 128 atoms): from 45 s (1 face) to 5.5 min (14 faces) on 16 vCPUs, summing to 7.5 min.", "r²SCAN relaxation in a fixed cell, 6 runs (cell with vacuum): from 9 s (30 atoms, 16 k-points, 4 steps) to 26 s (40 atoms, 12 k-points, 8 steps) on 16 vCPUs (AMD EPYC), summing to 99 s.", "r²SCAN single point, 6 runs: from 7 s (10 atoms, 112 k-points) to 37 s (30 atoms, 16 k-points, cell with vacuum) on 4 vCPUs (Intel Xeon), summing to 93 s.", "r²SCAN single point, 6 runs (cell with vacuum): from 8 s (50 atoms, 16 k-points) to 26 s (40 atoms, 24 k-points) on 16 vCPUs, summing to 97 s.", "r²SCAN single point with band energies, 3 runs (cell with vacuum): from 16 s (50 atoms, 16 k-points, bands at 14 k-points) to 63 s (60 atoms, 24 k-points, bands at 29 k-points) on 16 vCPUs, summing to 2.0 min.", "r²SCAN single point with band energies, 2 runs (10 atoms, bands at 1 k-point): 5 s (98 k-points) and 5 s (4×4×4 k-mesh) on 4 vCPUs (Intel Xeon).", "HSE06 single point with band energies (10 atoms, 98 k-points, bands at 4 k-points): 10 s on 16 vCPUs (AMD EPYC).", "HSE06 single point, 3 runs (cell with vacuum): from 23 s (30 atoms, 9 k-points) to 1.7 min (40 atoms, 12 k-points) on 16 vCPUs, summing to 2.5 min.", "Together these used 4.2 vCPU-hours.", "These runs were for 3 cuts of its faces together."]}}